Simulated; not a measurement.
{"formula": "Lu2Hf2O7", "space_group": "C2/m", "property": "dielectric response", "method": {"name": "r²SCAN perturbation theory, at 0 K", "program": "dft", "known_error": "In our tests against measurements, in r²SCAN, electronic permittivities under 5, in transition metals' compounds, were typically 10% off (4 crystals), and static ones under 20 were 4% off (85, mostly measured at room temperature)."}, "notes": ["The indices and the reflectance, at normal incidence, hold well below the gap and above the vibrations, and the polarisability is by Clausius and Mossotti's relation. A single permittivity is a mean over directions, and the single index and the reflectance follow from the mean electronic permittivity. The principal indices are listed lowest first, and the birefringence is their spread.", "Tensors have x along a and y in the plane of a and b, and a Born tensor is that of the atom at its site's listed position, with a row for each direction of the field. An element's sites are numbered in the structure's order.", "The listed frequencies are harmonic, at Γ and transverse, with each degenerate set given once. Stability away from Γ wasn't calculated.", "The values leave out spin–orbit coupling.", "The remaining notes are on the crystal's structure and ground state.", "The gap in r²SCAN is typically 20 to 30% too narrow, by our tests.", "With spin–orbit coupling a gap in r²SCAN is usually too narrow, so it needn't be nearer the real one than the gap without."], "caution": "The crystal's structure or ground state is in some doubt; see the notes after the results.", "structure": {"cell": {"a": 6.805, "b": 9.298, "c": 5.509, "beta": 100.06}, "sites": [["Lu", "4g", 0, 0.31, 0], ["Hf", "4i", 0.2572, 0, 0.3985], ["O", "2c", 0, 0, 0.5], ["O", "4i", 0.4415, 0, 0.733], ["O", "8j", 0.2315, 0.1759, 0.1989]], "relaxed_in": "r²SCAN", "starting_structure": "a calculated one from the Alexandria database"}, "values": {"static_permittivity": 9.7, "electronic_permittivity": 3.49, "ionic_permittivity": 6.21, "refractive_index": 1.87, "principal_refractive_indices": [1.848, 1.854, 1.905], "birefringence": 0.058, "reflectance_below_the_gap": 0.092, "electronic_polarisability_Å3_per_formula_unit": 18.6, "static_permittivity_tensor": [[10.9, 0, -1.19], [0, 8.56, 0], [-1.19, 0, 9.69]], "electronic_permittivity_tensor": [[3.63, 0, -0.03], [0, 3.44, 0], [-0.03, 0, 3.42]], "born_charges_e": [{"site": "Lu", "mean": 3.66, "tensor": [[3.86, 0, 0.04], [0, 3.62, 0], [0.09, 0, 3.51]]}, {"site": "Hf", "mean": 4.39, "tensor": [[5.1, 0, -0.34], [0, 3.95, 0], [-0.39, 0, 4.11]]}, {"site": "O1", "mean": -2.46, "tensor": [[-4.89, 0, 1.16], [0, -1.04, 0], [1.36, 0, -1.45]]}, {"site": "O2", "mean": -2.36, "tensor": [[-2.26, 0, -0.52], [0, -1.86, 0], [-0.41, 0, -2.97]]}, {"site": "O3", "mean": -2.23, "tensor": [[-2.13, 0.33, 0.12], [0.41, -2.6, 1.22], [0.01, 1.19, -1.96]]}], "infrared_active_frequencies_cm-1": [104, 122, 130, 192, 200, 205, 245, 326, 327, 376, 491, 511, 639, 655, 880], "permittivity_that_each_adds": [0.37, 0.48, 0.31, 0.09, 0.02, 0.01, 0.76, 0.45, 1.62, 0.33, 0.33, 0.78, 0.35, 0.18, 0.13], "other_optical_frequencies_cm-1": [59, 113, 130, 148, 178, 246, 257, 277, 337, 354, 408, 455, 604, 678, 777], "highest_polar_longitudinal_frequency_cm-1": 948}, "ground_state": {"method": "r²SCAN", "program": "dft", "energy_above_hull_meV_per_atom": 129, "magnetic_order": "none"}, "notes_on_the_results": {"notes": ["Of the 6.21 that the ions add to the mean permittivity, 1.62 comes from the vibration at 327 cm⁻¹ (kinetic energy 85% O), 0.78 from that at 511 cm⁻¹ (90% O and 10% Hf) and 0.76 from that at 245 cm⁻¹ (75% O and 22% Lu). The lowest vibration that adds 0.1 or more is at 104 cm⁻¹ (38% Lu, 34% Hf and 28% O), and adds 0.37. The polar vibrations' mean frequency, weighted by what each adds and taken over inverse squares, is 220 cm⁻¹.", "The lowest optical vibration's kinetic energy is 59% Hf and 37% O, and the highest one's 99% O.", "The structure's symmetry forbids piezoelectricity.", "The remaining notes are on the crystal's structure and ground state.", "Another structure of this formula, one built by analogy in space group Fd-3m, lies 42 meV per atom below the crystal."]}, "run_times": {"this_property": ["r²SCAN DFPT Γ-point phonons, permittivity and Born charges with their ground state (11 atoms, 60 k-points, further k-points of its own for the field's response): 29 s on 16 vCPUs (AMD EPYC)."]}}